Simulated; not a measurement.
{"formula": "Yb3Co4Ge13", "space_group": "Pm-3n", "property": "orbital make-up of the electronic states", "method": {"name": "r²SCAN, with Löwdin's projections of the states", "program": "our DFT code", "known_error": "In our tests on 61 crystals, our DFT code and VASP agreed within 0.05 eV on a centre and 1 point on a share nine times in ten, but another choice of orbitals often changes a share by 10 to 60% of itself, and typically moves a centre by 0.1 eV, or by 0.3 for an early metal's d and 0.7 for a metal's p."}, "notes": ["Our DFT code projects the states on free atoms' orbitals, made orthogonal by Löwdin's method, and our own script averages over energy, so counts and shares are approximate.", "A shell's centre is the mean energy of the middle 80% of its filled states, over all its element's atoms, and its marks are the means around their 10% and 90% points. Its count includes its share of the bonds, so a formally empty shell has one too.", "Energies are from the Fermi level, and states are counted down to −12 eV, or −17 for Yb 5d, Ge 4s and Ge 4p. A shell may have gaps between its marks, so its centre is a mean and needn't be a level. Weight in a distant band can pull a mark far out, and the centre too.", "Densities of states are of both spins, and are converged to about 5%, except beside narrow peaks and in dips. Those at the Fermi level are averaged over about 0.1 eV, so beside a steep edge they take in its tail.", "The rest of the states lies in shells that aren't named, such as most elements' outer s, or in no orbital, as between the atoms. Most metals' empty p shells aren't projected on, so their neighbours' counts and shares take in part of that weight.", "The d shell of Yb is wide enough to take in part of the neighbours' states, so its weight in the filled states and at the Fermi level can be too high.", "These states are calculated without spin–orbit coupling, which would split Yb 4f.", "The remaining notes are on the crystal's structure and ground state.", "r²SCAN binds trivalent Yb too weakly, by about 0.6 eV for each Yb atom beyond its usual error, and divalent YbCl₂ by 0.4, in our tests against measurement. It also puts Yb's filled 4f levels too high, which narrows the gap of a compound of divalent Yb or closes it. r²SCAN puts the magnetic metals Cr, Fe and Co too low in energy beside many of their compounds, so one that has been made can seem unstable, most of all where that element is among its competing phases."], "caution": "The crystal's structure or ground state is in some doubt; see the notes after the results.", "values": {"filled_shells": {"Yb 5d": {"electrons_per_atom": 2.2, "centre_eV": -4.91, "lower_mark_eV": -10.5, "upper_mark_eV": -1.0}, "Yb 4f": {"electrons_per_atom": 13.7, "centre_eV": -0.43, "lower_mark_eV": -0.6, "upper_mark_eV": -0.3}, "Co 3d": {"electrons_per_atom": 8.0, "centre_eV": -2.05, "lower_mark_eV": -3.7, "upper_mark_eV": -1.0}, "Ge 4s": {"electrons_per_atom": 1.4, "centre_eV": -8.42, "lower_mark_eV": -11.6, "upper_mark_eV": -3.2}, "Ge 4p": {"electrons_per_atom": 2.6, "centre_eV": -3.64, "lower_mark_eV": -8.8, "upper_mark_eV": -0.9}}, "states_at_the_fermi_level_per_eV_per_atom": 0.6, "mean_states_per_eV_per_atom_in_ranges_from_the_fermi_level": {"−1.5 to 0 eV": 1.97, "−0.3 to 0 eV": 1.5, "0 to 0.3 eV": 0.5, "0 to 1.5 eV": 0.38}, "shares_at_the_fermi_level_percent": {"Ge 4p": 36, "Yb 4f": 27, "Co 3d": 18, "Ge 4s": 8, "Yb 5d": 7, "the rest": 4}, "states_at_the_fermi_level_per_eV_per_atom_of_its_element": {"Yb 5d": 0.26, "Yb 4f": 1.08, "Co 3d": 0.55, "Ge 4s": 0.071, "Ge 4p": 0.33}}, "structure": {"cell": {"a": 8.7}, "sites": [["Yb", "6c", 0.25, 0, 0.5], ["Co", "8e", 0.25, 0.25, 0.25], ["Ge", "2a", 0, 0, 0], ["Ge", "24k", 0, 0.1525, 0.3011]], "relaxed_in": "r²SCAN", "starting_structure": "a calculated one from the Materials Project"}, "ground_state": {"method": "r²SCAN", "program": "our DFT code", "energy_above_hull_meV_per_atom": 56, "magnetic_order": "none"}, "notes_on_the_results": {"notes": ["Within 1.5 eV of the Fermi level the density of states, per eV and atom and averaged over about 0.1 eV, is highest (6.26) at −0.45 eV. It stays above half of that from −0.58 to −0.28 eV. Within 1.5 eV of the Fermi level it is lowest (0.24) at +0.50 eV.", "The remaining notes are on the crystal's structure and ground state.", "Spin–orbit coupling takes the ground state's density of states at the Fermi level from 0.60 to 0.89 per eV per atom. So large a change may come from a sharp peak, and is then unreliable."]}, "run_times": {"this_property": ["Our DFT code, r²SCAN single point with density of states (40 atoms, 4×4×4 k-mesh, 8×8×8 k-mesh for the density of states): 3.0 min on 16 vCPUs (Intel Xeon)."]}}